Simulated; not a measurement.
{"formula": "Zn2SnSiAs4", "space_group": "I-4", "property": "shifts of the vibrations at Γ with pressure", "method": {"name": "harmonic modes at Γ, from force constants by perturbation theory in r²SCAN, in cells with 2% less and more volume, with the shape and atoms relaxed", "program": "The DFT code, with our own scripts for the modes and their slopes", "known_error": "In our tests on 14 insulators without moments, half of 62 measured slopes, all under 10 cm⁻¹ per GPa, were met within 0.4, and nine in ten within 1.1."}, "notes": ["A Grüneisen parameter is −d ln ν/d ln V, and a slope is that times the frequency over the bulk modulus, both at zero pressure and 0 K.", "In our tests, two codes' Grüneisen parameters differed by up to 0.15 for lines above 170 cm⁻¹, and mostly by up to 0.4 for those from 90 to 150, and none under 90 was compared. For a line near 90 cm⁻¹ that pressure softens fast, they were −5.9 and −4.4.", "Polar modes are taken at their transverse frequencies.", "The values leave out spin–orbit coupling."], "values": {"highest_mode_slope_cm-1_per_GPa": 6.9, "highest_mode_gruneisen_parameter": 1.26, "least_gruneisen_parameter_of_modes_from_50_cm-1": -1.1, "modes": [{"frequency_cm-1": 73, "symmetry": "E", "allowed_in": "Raman and infrared", "gruneisen_parameter": -1.1, "slope_cm-1_per_GPa": -1.1, "kinetic_energy_and_motion": "As 41%, Zn 41%, Sn 15%"}, {"frequency_cm-1": 89, "symmetry": "B", "allowed_in": "Raman and infrared", "gruneisen_parameter": 0.1, "slope_cm-1_per_GPa": 0.2, "kinetic_energy_and_motion": "Sn 35%, Zn 35%, As 30%"}, {"frequency_cm-1": 108, "symmetry": "B", "allowed_in": "Raman and infrared", "gruneisen_parameter": 0.2, "slope_cm-1_per_GPa": 0.2, "kinetic_energy_and_motion": "Zn 56%, As 34%"}, {"frequency_cm-1": 109, "symmetry": "E", "allowed_in": "Raman and infrared", "gruneisen_parameter": 0.0, "slope_cm-1_per_GPa": -0.1, "kinetic_energy_and_motion": "As 44%, Zn 28%, Sn 22%"}, {"frequency_cm-1": 185, "symmetry": "E", "allowed_in": "Raman and infrared", "gruneisen_parameter": 1.63, "slope_cm-1_per_GPa": 4.4, "kinetic_energy_and_motion": "Zn 63%, As 23%; stretches Zn–As"}, {"frequency_cm-1": 190, "symmetry": "A", "allowed_in": "Raman", "gruneisen_parameter": 1.28, "slope_cm-1_per_GPa": 3.5, "kinetic_energy_and_motion": "As 100%"}, {"frequency_cm-1": 193, "symmetry": "A", "allowed_in": "Raman", "gruneisen_parameter": 1.27, "slope_cm-1_per_GPa": 3.5, "kinetic_energy_and_motion": "As 100%"}, {"frequency_cm-1": 214, "symmetry": "A", "allowed_in": "Raman", "gruneisen_parameter": 1.26, "slope_cm-1_per_GPa": 3.9, "kinetic_energy_and_motion": "As 100%"}, {"frequency_cm-1": 215, "symmetry": "B", "allowed_in": "Raman and infrared", "gruneisen_parameter": 1.23, "slope_cm-1_per_GPa": 3.9, "kinetic_energy_and_motion": "As 36%, Zn 35%, Sn 25%"}, {"frequency_cm-1": 222, "symmetry": "E", "allowed_in": "Raman and infrared", "gruneisen_parameter": 1.86, "slope_cm-1_per_GPa": 6.0, "kinetic_energy_and_motion": "As 60%, Zn 33%; stretches Zn–As"}, {"frequency_cm-1": 228, "symmetry": "B", "allowed_in": "Raman and infrared", "gruneisen_parameter": 1.46, "slope_cm-1_per_GPa": 4.8, "kinetic_energy_and_motion": "As 63%, Zn 27%; stretches Zn–As"}, {"frequency_cm-1": 234, "symmetry": "E", "allowed_in": "Raman and infrared", "gruneisen_parameter": 1.34, "slope_cm-1_per_GPa": 4.6, "kinetic_energy_and_motion": "As 62%, Sn 25%"}, {"frequency_cm-1": 250, "symmetry": "B", "allowed_in": "Raman and infrared", "gruneisen_parameter": 1.56, "slope_cm-1_per_GPa": 5.6, "kinetic_energy_and_motion": "As 69%, Zn 23%; stretches Zn–As"}, {"frequency_cm-1": 372, "symmetry": "B", "allowed_in": "Raman and infrared", "gruneisen_parameter": 1.17, "slope_cm-1_per_GPa": 6.3, "kinetic_energy_and_motion": "Si 82%, As 17%; stretches Si–As"}, {"frequency_cm-1": 376, "symmetry": "E", "allowed_in": "Raman and infrared", "gruneisen_parameter": 1.26, "slope_cm-1_per_GPa": 6.9, "kinetic_energy_and_motion": "Si 82%, As 18%; stretches Si–As"}], "bulk_modulus_GPa": 69, "percent_change_of_axes_for_1_percent_of_volume": {"a": 0.34, "c": 0.32}}, "structure": {"cell": {"a": 5.733, "c": 11.356}, "sites": [["Zn", "2a", 0, 0, 0], ["Zn", "2c", 0, 0.5, 0.25], ["Sn", "2b", 0, 0, 0.5], ["Si", "2d", 0, 0.5, 0.75], ["As", "8g", 0.2297, 0.2454, 0.8672]], "relaxed_in": "r²SCAN", "starting_structure": "a calculated one from the Open Quantum Materials Database"}, "ground_state": {"method": "r²SCAN", "program": "dft", "energy_above_hull_meV_per_atom": 7, "magnetic_order": "none"}, "notes_on_the_results": {"notes": ["A separate calculation of its harmonic spectrum, by frozen waves, found no imaginary mode at its own wavevectors.", "The remaining notes are on the crystal's structure and ground state.", "At its size, the gap in r²SCAN is typically 20 to 40% too narrow, by our tests, and can be under half the real one."]}, "run_times": {"this_property": ["r²SCAN relaxation in a fixed cell, 5 runs (8 atoms, 200 k-points): from 6 s (1 step) to 10 s (3 steps) on 16 vCPUs (AMD EPYC), summing to 40 s.", "r²SCAN DFPT Γ-point phonons with their ground state, 3 runs (8 atoms, 128 k-points): 24 to 29 s each on 16 vCPUs (AMD EPYC), summing to 78 s.", "Together these used 31 vCPU-minutes."]}}